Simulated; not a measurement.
{"formula": "CuSO4·5H2O", "space_group": "P-1", "property": "the gap and the moments in a hybrid functional", "method": {"name": "a hybrid functional, starting from the crystal as relaxed in r²SCAN+rVV10", "program": "dft", "settings": {"hybrid": "PBE0"}, "run_in": "PBE0", "as_run": ["The DFT code calculated the crystal as relaxed in r²SCAN+rVV10, with no atom moved and in its magnetic order, in PBE0, which has 25% exact exchange at every range, with the rest of exchange and correlation from PBE."], "in_general": "Bands and any moments are made self-consistent in the hybrid from the ground state's magnetic order, with atoms held and without spin–orbit coupling. The less a crystal screens, the more exact exchange it needs. In our tests against 125 nonmagnetic solids' measured gaps, HSE06 was mostly nearer where PBE0 gave under 5 eV, which averaged 0.5 too wide. PBE0 was nearer above. Beyond 6.5 eV both fell short. The DFT code gives the levels and the moments, and our own scripts find the band edges among them."}, "notes": ["The DFT code calculated the crystal as relaxed in r²SCAN+rVV10, with no atom moved and in its magnetic order, in PBE0, which has 25% exact exchange at every range, with the rest of exchange and correlation from PBE."], "values": {"band_gap_by_PBE0_in_eV": 5.38}, "structure": {"cell": {"a": 5.948, "b": 6.005, "c": 10.464, "alpha": 77.26, "beta": 82.44, "gamma": 72.66}, "sites": [["Cu", "1a", 0, 0, 0], ["Cu", "1g", 0, 0.5, 0.5], ["H", "2i", 0.0792, 0.1904, 0.7054], ["H", "2i", 0.1222, 0.3093, 0.0946], ["H", "2i", 0.16, 0.6358, 0.8835], ["H", "2i", 0.2237, 0.788, 0.5136], ["H", "2i", 0.24, 0.6039, 0.6489], ["H", "2i", 0.2988, 0.9026, 0.3063], ["H", "2i", 0.3293, 0.1703, 0.6247], ["H", "2i", 0.333, 0.0974, 0.3737], ["H", "2i", 0.3391, 0.1824, 0.8735], ["H", "2i", 0.4267, 0.8942, 0.8896], ["S", "2i", 0.3813, 0.5109, 0.216], ["O", "2i", 0.0165, 0.7329, 0.9242], ["O", "2i", 0.1356, 0.6929, 0.5789], ["O", "2i", 0.1572, 0.2052, 0.6173], ["O", "2i", 0.2106, 0.7491, 0.1874], ["O", "2i", 0.2909, 0.0345, 0.8967], ["O", "2i", 0.3388, 0.3949, 0.3531], ["O", "2i", 0.3662, 0.3617, 0.1237], ["O", "2i", 0.3699, 0.9248, 0.3797], ["O", "2i", 0.3747, 0.4585, 0.8008]], "relaxed_in": "r²SCAN+rVV10", "starting_structure": "a calculated one from the Materials Project"}, "notes_on_the_results": {"notes": ["Band gap (PBE0): 5.38 eV, indirect, from the zone-boundary point k = (0, 0.5, 0.5) to the zone-boundary point k = (0.5, 0, 0). Both edges belong to the minority spin. The least direct gap within one spin is 5.39 eV, at the zone-boundary point k = (0, 0.5, 0.5). r²SCAN+rVV10's own gap is 1.59 eV, and its least direct gap within one spin is 1.61 eV. Here k is in the reciprocal axes of the conventional cell.", "Moments in PBE0: Cu1 0.81 (0.77 before), Cu2 0.80 (0.74 before) μB, with a net moment of 1.00 μB per formula unit."]}, "run_times": {"this_calculation": ["PBE0 single point with band energies (42 atoms, 24 k-points, bands at 5 k-points, spin-polarised): 99 s on 16 vCPUs (AMD EPYC)."]}}